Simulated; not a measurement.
{"formula": "GeSi", "space_group": "F-43m", "property": "point defect", "of": {"defect": "Cu on Ge's site"}, "method": {"name": "r²SCAN supercell at one k-point, searched from several starting structures in PBEsol, corrected for its size, and set against HSE06's band edges, with the energies of the states that are stable or nearly so from a larger supercell of 128 atoms", "program": "VASP 6.6.1, with our DFT code for the band edges and the permittivity, and pydefect 0.10.1 for the correction", "known_error": "Twenty-nine levels of Ti to Cu, nearly all in tetrahedral semiconductors, were 0.2 eV from measured ones on average, but both in gaps of over 3.5 eV were 0.8 too high; formation energies were 0.5 eV off for Schottky and Frenkel pairs, nearly all in halides, and a like calculation of neutral oxygen vacancies was 0.8 eV off; those tests had no larger supercell. This method failed a later check on 3d metals on a host atom's site, though it would have passed without the cases in Ge. It missed 8 of 35 measured levels, and we allowed at most a fifth. With each missed one put at a band edge, it was off by 19% of the gap on average, and a guess of mid-gap by 23%. That leaves out 10 more, which it hadn't been run for. Of the 19 in hosts other than Ge it missed 1, and was off by 10%, against that guess's 24%."}, "notes": ["Charges from −1 to −3 were calculated, in a supercell of 54 atoms whose images lie 11.8 Å apart. There, at one mean-value k-point, away from Γ, VASP relaxed eight defect structures with PBEsol, and then, with r²SCAN, the best at each charge that the defect held. A relaxation stops, often at its first step in the second functional, once it is predicted to gain under 4 meV more in the first or 8 meV in the second, and that gain is counted. One that runs out of steps may have up to 50 meV left. The size correction (after Kumagai and Oba) uses a static permittivity of 13.0.", "Only the nearest neighbours are listed, so longer bonds may be left out."], "caution": "Some of these results are doubtful; see the notes after them.", "values": {"host_band_gap_eV": 1.1, "stable_charges": [0, -1, -2], "further_charges_may_be_stable": true, "transition_levels": [{"charges": "0/-1", "above_valence_band_eV": 0.03, "below_conduction_band_eV": 1.07, "kind": "shallow acceptor"}, {"charges": "-1/-2", "above_valence_band_eV": 0.83, "below_conduction_band_eV": 0.27}], "formation_energy_with_fermi_level_at_valence_band_top_eV": {"0": 2.47, "-1": 2.5, "-2": 3.33, "-3": 4.53}, "formation_energy_with_fermi_level_in_mid_gap_eV": 1.95, "growth_for_these_energies": {"favours_the_defect": "most", "chemical_potentials_from_elements_at_0_K_eV": {"Cu": -0.1, "Ge": 0.0}, "in_equilibrium_with": ["the phases into which the crystal would decompose, in its place", "elemental Ge", "elemental Si", "solid Cu₄Si from our own calculations"]}, "unpaired_electrons": {"-1": 0, "-2": 1}, "capture_of_a_carrier": {"charge_before": -2, "captures": "hole", "zero_phonon_line_eV": 0.83, "relaxation_energy_eV": 0.08, "mean_phonon_energy_meV": null, "huang_rhys_factor": null, "classical_barrier_to_nonradiative_capture_eV": null, "emission_peak_if_radiative_eV": 0.75, "emission_width_at_300_K_eV": 0.15}}, "structure": {"cell": {"a": 5.545}, "sites": [["Ge", "4a", 0, 0, 0], ["Si", "4c", 0.25, 0.25, 0.25]], "relaxed_in": "r²SCAN", "starting_structure": "a calculated one from the Materials Project"}, "ground_state": {"method": "r²SCAN", "program": "our DFT code", "energy_above_hull_meV_per_atom": 13, "magnetic_order": "none"}, "notes_on_the_results": {"notes": ["Aligned by the mean electrostatic potential, HSE06's valence-band top lies 0.20 eV below r²SCAN's, and its conduction-band bottom 0.13 eV above r²SCAN's, whose gap is 0.78 eV with the supercell's settings. Unless it is said below, a deep level stays put while those edges move, so its depth changes by that edge's shift.", "With r²SCAN, VASP also relaxed the states that are stable or nearly so in a larger supercell, of 128 atoms whose images lie 15.7 Å apart, and corrected them likewise. That changed their energies by +0.23 eV at −1, +0.12 eV at −2, +0.15 eV at −2 with the hole trapped and +0.02 eV at −3. The results include those changes, while the structures, the relaxation that follows a capture and any other state's energy are the first cell's. Counting from the valence-band top, the first cell alone gave (0/−1) shallow, about 0.032 eV from the valence-band top by a hydrogen-like model; (−1/−2) unsettled at 0.93 eV. A still larger cell might move (−1/−2) and the formation energy by up to as much again, either way.", "The level (0/−1) is shallow: no supercell had that charge, and a hydrogen-like model with a calculated band mass of 0.4 free-electron masses binds it by roughly 0.032 eV.", "At a charge of −2, with one unpaired electron and 49% of the atoms' spin on one Cu and two Si, it has 4 Si at 2.22 to 2.25 Å, where Ge had 4 Si at 2.40 Å. At a charge of −1, it has 4 Si at 2.23 to 2.28 Å, where Ge had 4 Si at 2.40 Å.", "These energies put the crystal 13 meV per atom above its competing phases of other formulas, which is within the functional's error, so it is taken as level with them, which narrows the chemical potentials' range or fixes them.", "At a charge of −2 the defect can capture a hole from the valence-band top, which frees 0.83 eV. The atoms then move, by 1.3 amu^½ Å in mass-weighted distance, and give 0.08 eV to phonons, so the emission peaks at 0.75 eV. They relax too little within the cell for the phonons' energy to be told from noise, but by a classical estimate the band is 0.15 eV wide at half its height at 300 K. As it came, that energy is 38 meV, for a Huang–Rhys factor of 2.0, which is only for information. The two states' parabolas cross 1.9 eV up, which is the classical barrier to capture without light. Any error in HSE06's gap passes into these energies. This isn't the light of a transition within Cu's own d or f shells, which wasn't calculated. With so little relaxation the barrier can't be told from noise either. In our tests in GaN, this method's emission peaks were 0.15 to 0.9 eV too low.", "Where Cu has a partly filled d or f shell, its levels are less sure, since r²SCAN misplaces such a shell. No run was made at a charge of 0, so a deeper state there isn't ruled out. No run was made at a positive charge, since the search stops where PBEsol shows no level of the defect's own for more holes, so such a state isn't ruled out. That near the conduction-band bottom, and at so high a charge, (−1/−2) may not lie in the gap at all, given the error of the correction for the cell's size.", "Another form of this crystal is 5 meV per atom lower, so this one may be unstable to a distortion that this supercell can't hold.", "The functionals r²SCAN and HSE06 agree that this defect can turn negative (an acceptor level), and that it is stable at a charge of 0, −1 and −2. A level counts here however deep it is, and needn't dope the crystal. Further charges may be stable in each. Of the levels that can be compared, (−1/−2) differs most: r²SCAN and HSE06 put it 75% and 75% of the way up their gaps, and differ by under 1% of the gap. These results aren't independent: the hybrid starts from r²SCAN's structures and spins and tries no other charge, and r²SCAN takes HSE06's band edges. The defect wasn't calculated in DD-RSH-CAM.", "Across a series of dopants on Ge's site in this crystal, r²SCAN, HSE06 and DD-RSH-CAM mostly agree on the trend of the levels that all three give as values. Among 18 dopants, 131 pairs of those levels have the same charges and lie at least 5% of the gap apart in some functional, and all three put 125 of these pairs in the same order. That leaves out any level that one of them doesn't settle, on which they may agree less. On whether a dopant can turn positive, negative, both or neither anywhere in the gap, they agree for 22 of the 24 whose stable charges all three give.", "The remaining notes are on the crystal's structure and ground state.", "At its size, the gap in r²SCAN is typically 20 to 40% too narrow, by our tests, and can be under half the real one."]}, "run_times": {"this_property": ["Our DFT code, r²SCAN single point (2 atoms, 6×6×6 k-mesh): 2 s on 4 vCPUs (AMD EPYC 9R05).", "Our DFT code, HSE06 single point with band energies (2 atoms, 7×7×7 k-mesh, bands at 3 k-points): 6 s on 16 vCPUs (AMD EPYC).", "Our DFT code, r²SCAN single point with band energies (2 atoms, 432 k-points, bands at 4 k-points): 3 s on 4 vCPUs (Intel Xeon 6975P-C).", "Our DFT code, r²SCAN DFPT Γ-point phonons, permittivity and Born charges with their ground state (2 atoms, 7×7×7 k-mesh, 10×10×10 k-mesh for the density and further k-points of its own for the field's response): 12 s on 4 vCPUs (Intel Xeon 6975P-C).", "pydefect, finite-size charge corrections, 22 runs: 1 to 3 s each on 4 vCPUs (AMD EPYC), summing to 37 s.", "Its runs, timed or not, include those on the perfect crystal, and any on an element, but not those behind its hull of competing phases."]}}